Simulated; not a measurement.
{"formula": "Rb3Cu2VCl9", "space_group": "P-3m1", "property": "electric field gradients and quadrupole couplings", "method": {"name": "r²SCAN+U+rVV10 (U = 1 eV on V)", "program": "dft", "known_error": "In our tests on 74 crystals, none a known magnet or with a U, 83 quadrupole couplings lay typically 10% from the measured ones, but small ones can be far off, and in four salts with nearly degenerate d orbitals Fe's Mössbauer splittings were mostly 1.6 to 3 times too large."}, "notes": ["The gradients are for atoms at rest. Vzz is the tensor's principal value of largest size. A coupling is the size of eQVzz/h, for the isotope's tabulated quadrupole moment Q (Stone, IAEA, INDC(NDS)-0833, 2021). A site's number counts its element's sites in the structure's order.", "The gradients are those of the magnetic state, whose order, uneven filling of the orbitals or slight distortion can give a site a gradient or an asymmetry that the structure's symmetry forbids. Where it makes a site's atoms differ, the largest is given. An NQR line leaves out the hyperfine field of that order, which would split it.", "The remaining notes are on the crystal's structure and ground state.", "r²SCAN binds monovalent Cu in halides too weakly against divalent Cu and the metal, by 0.3 to 0.5 eV for each Cu atom in our tests against measurement. So it makes the real CuCl, CuBr and CuI unstable, and halides with less Cu too stable.", "r²SCAN+U+rVV10 can choose the wrong magnetic order, or give one to a crystal that really has none."], "caution": "The crystal's structure or ground state is in some doubt; see the notes after the results.", "values": {"sites": {"Rb1": {"Vzz_1e21_V_per_m2": 0.92, "asymmetry": 0.0, "isotope": "87Rb", "quadrupole_coupling_size_MHz": 2.98, "highest_NQR_line_MHz": 1.49}, "Rb2": {"Vzz_1e21_V_per_m2": -0.11, "asymmetry": 0.0, "isotope": "87Rb", "quadrupole_coupling_size_MHz": 0.36, "highest_NQR_line_MHz": 0.18}, "Cu": {"Vzz_1e21_V_per_m2": 0.3, "asymmetry": 0.0, "Vzz_axis": "along c", "isotope": "63Cu", "quadrupole_coupling_size_MHz": 1.59, "highest_NQR_line_MHz": 0.797}, "V": {"Vzz_1e21_V_per_m2": 7.28, "asymmetry": 0.0, "isotope": "51V", "quadrupole_coupling_size_MHz": 9.16, "highest_NQR_line_MHz": 1.96}, "Cl1": {"Vzz_1e21_V_per_m2": 16.5, "asymmetry": 0.0, "isotope": "35Cl", "quadrupole_coupling_size_MHz": 32.5, "highest_NQR_line_MHz": 16.3}, "Cl2": {"Vzz_1e21_V_per_m2": 12.6, "asymmetry": 0.17, "isotope": "35Cl", "quadrupole_coupling_size_MHz": 25.0, "highest_NQR_line_MHz": 12.5}}}, "structure": {"cell": {"a": 6.905, "c": 8.481}, "sites": [["Rb", "1a", 0, 0, 0], ["Rb", "2d", "1/3", "2/3", 0.3285], ["Cu", "2d", "1/3", "2/3", 0.8517], ["V", "1b", 0, 0, 0.5], ["Cl", "3e", 0.5, 0, 0], ["Cl", "6i", 0.1645, 0.8355, 0.662]], "relaxed_in": "r²SCAN+U+rVV10 (U = 1 eV on V)", "starting_structure": "a calculated one from the Alexandria database"}, "ground_state": {"method": "r²SCAN+U+rVV10", "program": "dft", "energy_above_hull_meV_per_atom": 6, "magnetic_order": "ferromagnetic"}, "notes_on_the_results": {"notes": ["By Löwdin's projections, Cu's d orbitals hold 9.62 electrons, and dxy + dx²−y² − (dxz + dyz)/2 − dz² is −0.01, with z along the axis of Vzz. These counts move charge from anions to cations, so they compare only between sites with like neighbours, and to about 0.03 electron. A positive imbalance makes Vzz more positive, but uneven p orbitals, which aren't counted, often outweigh it.", "At Rb1, Rb2, V, Cl1 and Cl2, a coarser mesh of k-points may change the gradient by up to a quarter, or by 0.04 × 10²¹ V/m² where it is small.", "The remaining notes are on the crystal's structure and ground state.", "The electrons with a U may settle in several states, and this is the lowest that a search found in this cell.", "The crystal comes out as a metal with its U, which suits insulators: a U favours moments, and an order of charges or orbitals that would open a gap can be missed."]}, "run_times": {"this_property": ["r²SCAN+U+rVV10 single point with electric field gradients, 2 runs (15 atoms, spin-polarised): 47 s (288 k-points) and 70 s (486 k-points) on 16 vCPUs (Intel Xeon).", "r²SCAN+U+rVV10 single point (15 atoms, 288 k-points, spin-polarised): 65 s on 16 vCPUs (Intel Xeon).", "Together these used 49 vCPU-minutes."]}}